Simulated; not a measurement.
{"formula": "Y2Fe2Al2C", "space_group": "C2/m", "property": "magnetic moments under pressure", "method": {"name": "r²SCAN, from cells of slightly less and more volume with the shape and atoms relaxed, at 0 K", "program": "dft", "known_error": "In our tests of r²SCAN on three strongly magnetic metals, the net moment's fall with pressure was within 12% of the measured one in two of them, but three times too small in YFe₂, and in 29 crystals whose d ln m/d ln V was 1 or more, another meta-GGA found no magnetic order in half, and typically differed by a factor of two in the rest."}, "notes": ["The remaining notes are on the crystal's structure and ground state.", "r²SCAN puts the magnetic metals Cr, Fe and Co too low in energy beside many of their compounds, so one that has been made can seem unstable, most of all where that element is among its competing phases.", "r²SCAN can give a metal moments that are too large, or that the real one lacks, and can choose the wrong order."], "caution": "The crystal's structure or ground state is in some doubt; see the notes after the results.", "values": {"log_moment_slope_with_log_volume": 1.1, "hydrostatic_bulk_modulus_GPa": 90.6}, "structure": {"cell": {"a": 12.335, "b": 3.615, "c": 7.455, "beta": 133.16}, "sites": [["Y", "4i", 0.4347, 0, 0.1428], ["Fe", "4i", 0.1908, 0, 0.3192], ["Al", "4i", 0.1421, 0, 0.6072], ["C", "2a", 0, 0, 0]], "relaxed_in": "r²SCAN", "starting_structure": "a calculated one, made by putting other elements into a structure from the Materials Project or the Crystallography Open Database and relaxing it with the learned potential PET-OMat"}, "ground_state": {"method": "r²SCAN", "program": "dft", "energy_above_hull_meV_per_atom": 73, "magnetic_order": "antiferromagnetic"}, "notes_on_the_results": {"notes": ["With 2% less and more volume (steps of 0.02 in ln V), and the shape and atoms relaxed, in the same magnetic order, the pressure changes by +1.89 and −1.74 GPa, which is a bulk modulus of 90.6 GPa. Each 1% of volume changes a by 0.38%, b by 0.29% and c by 0.38%, and the angles too.", "The integral of the spin density's size, which is 0.84 μB per atom, changes by −2.26% when squeezed and by +2.14% when stretched, so d ln m/d ln V is 1.10.", "The remaining notes are on the crystal's structure and ground state.", "The crystal's relaxation moved far from the starting structure."]}, "run_times": {"this_property": ["r²SCAN relaxation in a fixed cell, 9 runs (14 atoms, 360 k-points, spin-polarised): from 43 s (2 steps) to 75 s (4 steps) on 16 vCPUs (AMD EPYC), summing to 8.2 min."]}}